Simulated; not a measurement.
{"formula": "Cs3LaBi2O6", "space_group": "P-3m1", "property": "electric field gradients and quadrupole couplings", "method": {"name": "r²SCAN+rVV10", "program": "dft", "known_error": "In our tests on 74 crystals, 83 quadrupole couplings of various elements lay typically 10% from the measured ones, and within 25% four times in five, though small ones can be far off."}, "notes": ["The gradients are for atoms at rest. Vzz is the tensor's principal value of largest size. A coupling is the size of eQVzz/h, for the isotope's tabulated quadrupole moment Q (Stone, IAEA, INDC(NDS)-0833, 2021, and for Bi arXiv:2503.19488). A site's number counts its element's sites in the structure's order. The gradients are calculated with harder PAW data than usual, which can change the gradients at elements other than Bi by about a tenth.", "Spin–orbit coupling is left out, which can move the gradients at and beside Bi. In our tests it moved some heavy elements' by next to nothing, and Bi's in Bi₂Se₃ by over half.", "The remaining notes are on the crystal's structure and ground state.", "Without spin–orbit coupling, a wide gap in r²SCAN+rVV10 of an oxide of Bi is typically within about 10% of the measured edge of absorption.", "With spin–orbit coupling a gap in r²SCAN+rVV10 is usually too narrow, so it needn't be nearer the real one than the gap without."], "values": {"sites": {"Cs1": {"Vzz_1e21_V_per_m2": -20.0, "asymmetry": 0.0, "isotope": "133Cs", "quadrupole_coupling_size_MHz": 1.66, "highest_NQR_line_MHz": 0.356}, "Cs2": {"Vzz_1e21_V_per_m2": 9.87, "asymmetry": 0.0, "isotope": "133Cs", "quadrupole_coupling_size_MHz": 0.818, "highest_NQR_line_MHz": 0.175}, "La": {"Vzz_1e21_V_per_m2": -2.04, "asymmetry": 0.0, "isotope": "139La", "quadrupole_coupling_size_MHz": 10.2, "highest_NQR_line_MHz": 2.18}, "Bi": {"Vzz_1e21_V_per_m2": -49.7, "asymmetry": 0.0, "Vzz_axis": "along c", "isotope": "209Bi", "quadrupole_coupling_size_MHz": 507, "highest_NQR_line_MHz": 84.5}, "O": {"Vzz_1e21_V_per_m2": 8.34, "asymmetry": 0.08, "isotope": "17O", "quadrupole_coupling_size_MHz": 5.16, "highest_NQR_line_MHz": 1.55}}}, "structure": {"cell": {"a": 6.459, "c": 7.799}, "sites": [["Cs", "1a", 0, 0, 0], ["Cs", "2d", "1/3", "2/3", 0.3465], ["La", "1b", 0, 0, 0.5], ["Bi", "2d", "1/3", "2/3", 0.8124], ["O", "6i", 0.1737, 0.8263, 0.6834]], "relaxed_in": "r²SCAN+rVV10", "starting_structure": "a calculated one from the Alexandria database"}, "ground_state": {"method": "r²SCAN+rVV10", "program": "dft", "energy_above_hull_meV_per_atom": 0, "magnetic_order": "none"}, "notes_on_the_results": {"notes": ["By Löwdin's projections, Bi's p orbital along the axis of Vzz holds 0.86 electrons, and the two across it 0.59 each on average. These counts move charge from anions to cations, so they compare only between sites with like neighbours, and to about 0.03 electron. In our tests such counts followed large changes of a gradient, but not always those of about 10%."]}, "run_times": {"this_property": ["r²SCAN+rVV10 single point with electric field gradients (12 atoms, 144 k-points, 800 eV cutoff): 42 s on 4 vCPUs (AMD EPYC).", "r²SCAN+rVV10 single point (12 atoms, 144 k-points): 14 s on 4 vCPUs (AMD EPYC).", "Together these used 3.7 vCPU-minutes."]}}